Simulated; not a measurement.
{"property": "formation energy and charge levels of a defect in a 2D semiconductor or insulator", "host": "monolayer WSe₂ (2H)", "formula": "WSe2", "defect": "the atoms of CH₃ on a site of Se", "symbol": "CH₃_Se", "series": ["Groups on a site of Se, in monolayer WSe₂, with what is put in changing", "Monolayers with CH₃ on the site of an anion, with the host changing"], "method": "Plane-wave PAW DFT in our DFT code, on a free-standing monolayer that repeats only in its plane, with no symmetry and no vibrations. r²SCAN+rVV10 made 90 rough relaxations in a cell of 48 sites at one k-point, from different sites, remade bonds, random moves and net spins, and from the lowest neutral shapes among 120 relaxations in the learned potential PET-MAD and in another. r²SCAN+rVV10 relaxed the lowest few at each charge in the main cell of 108 sites at Γ, and HSE06, which has no dispersion here, relaxed the lowest few of those, and each charge's shape at the next. r²SCAN+rVV10 also tried HSE06's lowest. rev-vdW-DF2 relaxed only r²SCAN+rVV10's lowest, or failing that HSE06's. Each of these three functionals has its own lattice, which is held. Forces were brought under 0.025 eV/Å. The charges from −2 to +2 were tried. The screened hybrid is a single point on HSE06's structure. It is r²SCAN with a share of exact exchange that follows the sheet's calculated screening, from 6% at short range to 100% at long range. Spin–orbit coupling is only in the values that name it, which are single points with any moment along the normal. Each listed charge's lowest state in the main cell was tested by our DFT code's search for lower electronic states. A charged cell is corrected to a lone defect by our own form of the dielectric-slab correction (after Komsa and others, Phys. Rev. X 4, 031044), with r²SCAN+rVV10's static polarisabilities and the far atoms' potentials.", "lab_check_and_known_error": "This kind missed its lab check for levels, sites and ionisation energies, and passed it for the type of doping. The levels were measured by tunnelling in Mo and W dichalcogenides on substrates, while these sheets are free, and are themselves uncertain by 0.1 to 0.35 eV. With spin–orbit shifts added, HSE06's one-electron levels missed 21 measured depths by 0.30 eV on average (14% of the gap, against a mark of 10%), mostly by being shallower, and ordered 87% of clearly different pairs rightly. Its charge transition levels missed 12 by 0.29 eV (15%), the screened hybrid's by 0.27 (14%), and both ordered only 55% rightly. HSE06 had the measured type of doping in 24 of 26 cases, and the site, shape or spin in 10 of 14, some of them measured on thicker crystals, and two hosts' ionisation energies missed by 3% on average. Before doubtful measurements were set aside those were 25 of 29, 10 of 15 and, for three hosts, 6%. No formation energy was checked against a measurement. In r²SCAN+rVV10, and mostly in Mo and W dichalcogenides, a cell about twice as large moved formation energies and levels by 0.02 eV on average (under 1% of the mean energy or gap), though a shallow carrier's can move by 0.2. In that functional VASP repeated 49 formation energies to 0.02 eV on average (0.7% of their mean size), and 99 levels to under 0.01 eV (0.3% of the gap). In 59 cases from across this kind, a search with three times the starts found an HSE06 state that was over 0.1 eV lower (4% of a typical gap) at 10 of 195 charges, by up to 0.85 eV, though at none in a Mo or W dichalcogenide.", "definitions": "A defect counts as named while its guests stay near their sites and no other atom leaves its own by most of a bond. Other defects of the same atoms, such as swaps, weren't searched in full. Charge transition levels are thermodynamic, between the lowest shapes and spins found at each charge, and include the weakly screened energy of charging a sheet in vacuum. Of the band gaps, only the screened hybrid's and G₀W₀'s have that energy too, so a level just beyond another method's edge (a negative depth) can be inside a free sheet's gap. The screened hybrid's depths can be a few tenths of an eV too large, as its gap is mostly wider than G₀W₀'s and lacks spin–orbit coupling. A substrate or a dielectric would narrow the gap, and make donors and acceptors shallower. A carrier spreads over the cell if its mean weight on the outer half of the atoms is over 60% of that on all. A charge that is only such a carrier isn't counted, and a method that doesn't hold a charge has no value for its levels. A defect that is positive at mid-gap acts as a donor, and one that is negative as an acceptor, while a neutral one may still be a deep trap. There two charges are given where a level lies within 0.1 eV, and a neutral defect's spread carrier counts as given up. The screening length is 2π times the in-plane polarisability. One-electron levels are Kohn–Sham eigenvalues above that method's valence band, aligned by the far atoms with no charge correction. They're among the ten bands on either side of the last filled one, less those that spread over the cell. Without spin or spin–orbit coupling each holds two electrons. HSE06's solid reservoirs have r²SCAN+rVV10's cells, which are scaled to its own minimum unless they hold layers, chains or molecules. In a limit that is rich in one of the host's elements, the monolayer sets the other's, and no further compound is considered. A method in which the monolayer is unstable against its elements has no such limits. Heights count from the bent sheet, and nearest atoms are in Å from the defect's middle, with z along the normal. Moments are Hirshfeld's. A small v is a vacancy.", "notes": ["In HSE06 and r²SCAN+rVV10 neutral CH₃_Se is metastable, since the same atoms are lower as another defect, which is described at the end. No barrier between them was calculated, and no other neutral value is of that form.", "At the charge +2, r²SCAN+rVV10 didn't hold a further hole at the defect.", "In r²SCAN+rVV10 the level to the charge -2 lies well inside the conduction band, and isn't listed."], "host_values": {"lattice_constants_Å": {"HSE06": [3.287], "r²SCAN+rVV10": [3.299], "rev-vdW-DF2": [3.304]}, "bonds_in_HSE06_Å": {"W–Se": [2.52]}, "band_gap_eV": {"HSE06": 2.08, "screened hybrid": 2.58, "r²SCAN+rVV10": 1.7, "rev-vdW-DF2": 1.6, "r²SCAN+rVV10 with spin–orbit coupling": 1.41, "G₀W₀ from r²SCAN, on HSE06's structure": 2.35}, "valence_band_from_the_vacuum_eV": {"HSE06": -5.47, "screened hybrid": -5.77, "r²SCAN+rVV10": -5.34, "rev-vdW-DF2": -5.31, "r²SCAN+rVV10 with spin–orbit coupling": -5.09}, "static_screening_length_in_r²SCAN+rVV10_Å": 44.1, "formation_energy_eV_per_formula_unit": {"HSE06": -1.94, "r²SCAN+rVV10": -1.62, "rev-vdW-DF2": -1.48}}, "formation_energy_when_neutral_eV": {"caution": "Some of these results are doubtful; see the notes after them.", "from graphite, H₂ gas and solid Se (P3_121)": {"HSE06": 3.16, "r²SCAN+rVV10": 3.04, "rev-vdW-DF2": 3.08}, "on the two limits": "They are lower bounds, since a guest's own compounds with the host's elements may form first, which can raise them by several eV.", "W-rich, with C from graphite and H from H₂ gas": {"HSE06": 2.19, "r²SCAN+rVV10": 2.23, "rev-vdW-DF2": 2.34}, "Se-rich, with C from graphite and H from H₂ gas": {"HSE06": 3.16, "r²SCAN+rVV10": 3.04, "rev-vdW-DF2": 3.08}, "notes_on_the_results": {"caution": ["At the charge 0 the same atoms were 0.9 eV lower as another defect, in HSE06, which isn't counted."]}}, "charge_with_the_Fermi_level_at_mid_gap": {"HSE06": "+1", "screened hybrid": "+1", "r²SCAN+rVV10": "+1", "rev-vdW-DF2": "+1"}, "charges_stable_within_the_gap": {"HSE06": [1, 0, -1], "screened hybrid": [1, 0, -1]}, "charge_transition_levels": [{"transition": "(+1/0)", "caution": "Some of these results are doubtful; see the notes after them.", "from_the_vacuum_eV": {"HSE06": -4.33, "screened hybrid": -4.34, "r²SCAN+rVV10": -4.33, "rev-vdW-DF2": -4.3, "r²SCAN+rVV10 with spin–orbit coupling": -4.34}, "above_the_valence_band_eV": {"HSE06": 1.15, "screened hybrid": 1.43, "r²SCAN+rVV10": 1.01, "rev-vdW-DF2": 1.02, "r²SCAN+rVV10 with spin–orbit coupling": 0.75}, "below_the_conduction_band_eV": {"HSE06": 0.93, "screened hybrid": 1.15, "r²SCAN+rVV10": 0.69, "rev-vdW-DF2": 0.58, "r²SCAN+rVV10 with spin–orbit coupling": 0.66}, "notes_on_the_results": {"caution": ["In HSE06 at the charge +1 the group has parted, so this level includes breaking its bond. At the charge 0 the same atoms were 0.9 eV lower as another defect, in HSE06, which isn't counted."]}}, {"transition": "(0/-1)", "caution": "Some of these results are doubtful; see the notes after them.", "from_the_vacuum_eV": {"HSE06": -3.62, "screened hybrid": -3.67, "r²SCAN+rVV10": -3.74, "rev-vdW-DF2": -3.94, "r²SCAN+rVV10 with spin–orbit coupling": -3.74}, "above_the_valence_band_eV": {"HSE06": 1.86, "screened hybrid": 2.1, "r²SCAN+rVV10": 1.61, "rev-vdW-DF2": 1.38, "r²SCAN+rVV10 with spin–orbit coupling": 1.35}, "below_the_conduction_band_eV": {"HSE06": 0.22, "screened hybrid": 0.48, "r²SCAN+rVV10": 0.09, "rev-vdW-DF2": 0.22, "r²SCAN+rVV10 with spin–orbit coupling": 0.07}, "notes_on_the_results": {"caution": ["At the charge 0 the same atoms were 0.9 eV lower as another defect, in HSE06, which isn't counted."]}}], "agreement_of_the_methods": "HSE06, r²SCAN+rVV10 and rev-vdW-DF2 agree on the sign of the formation energy from the elements, and span 0.12 eV, or 4% of the largest. HSE06, screened hybrid, r²SCAN+rVV10 and rev-vdW-DF2 agree on its charge at mid-gap. From the vacuum, the 4 functionals' (+1/0) levels span 0.04 eV, or 2% of HSE06's gap. From the vacuum, the 4 functionals' (0/-1) levels span 0.32 eV, or 15% of HSE06's gap.", "states": [{"charge": 1, "method": "HSE06", "net_spin_μB": 0, "structure": "One C lies 0.46 Å inwards and 0.11 Å sideways from a site of Se, with 2 H at 1.09 and 1.17 Å and 3 W at 2.17 (×2) and 2.29 Å. One H lies 0.08 Å from the sheet's middle plane, in a hollow, with 3 W at 1.90 Å. One H lies 0.57 Å outwards and 0.50 Å sideways from a site of Se, with 1 C at 1.09 Å. One H lies 0.97 Å sideways from a site of Se, with 1 C at 1.17 Å and 1 W at 1.87 Å.", "Bader_charges_e": ["C -0.85", "H -0.37", "H +0.09", "H -0.00"], "one_electron_levels_in_the_gap_eV": {"HSE06": [], "r²SCAN+rVV10 with spin–orbit coupling": []}, "charge_correction_eV": 0.75, "nearest_atoms": ["C -0.24 0.14 1.16", "H 1.32 -0.76 -0.12", "H 0.09 -0.05 2.19", "H -1.18 0.68 1.61", "W -1.93 1.12 -0.04", "W -0.35 -1.65 -0.07", "W 1.25 1.13 -0.07", "W 2.97 -1.71 -0.04", "Se -3.61 0.19 1.63", "Se -1.97 3.03 1.63", "Se 2.98 0.21 -1.72", "Se 1.31 -2.69 -1.72", "Se 1.29 -2.64 1.63", "Se 2.93 0.21 1.63", "Se -0.37 0.21 -1.80", "Se 1.28 2.99 1.64", "Se -1.95 -2.60 1.64", "W -3.62 -1.70 -0.03", "W -0.33 3.98 -0.02", "W 4.60 1.15 -0.02", "W 1.30 -4.56 -0.02"], "next_states_found": [{"higher_by_eV": {"HSE06": 0.03}, "net_spin_μB": 0, "structure": "One C lies 0.27 Å inwards and 0.10 Å sideways from a site of Se, with 3 H at 1.09 and 1.15 (×2) Å and 3 W at 2.23 and 2.35 (×2) Å. One H lies 0.63 Å outwards and 0.72 Å sideways from a site of Se, with 1 C at 1.09 Å. One H lies 0.09 Å outwards and 1.03 Å sideways from a site of Se, with 1 C at 1.15 Å and 1 W at 1.93 Å. One H lies 0.09 Å outwards and 1.04 Å sideways from a site of Se, with 1 C at 1.15 Å and 1 W at 1.92 Å."}]}, {"charge": 0, "method": "HSE06", "net_spin_μB": 1, "structure": "One C lies 0.38 Å sideways from a site of Se, with 3 H at 1.09 (×2) and 1.14 Å and 2 W at 2.25 and 2.46 Å. From it, that site's other neighbours are 1 W at 2.97 Å. One H lies 0.88 Å outwards and 1.06 Å sideways from a site of Se, with 1 C at 1.09 Å. One H lies 0.05 Å outwards and 0.94 Å sideways from a site of Se, with 1 C at 1.14 Å and 1 W at 1.98 Å. One H lies 0.43 Å outwards and 0.80 Å sideways from a site of Se, with 1 C at 1.09 Å.", "largest_moments_μB": ["W 0.73"], "Bader_charges_e": ["C -0.51", "H +0.03", "H -0.05", "H +0.05"], "one_electron_levels_in_the_gap_eV": {"HSE06": ["0.44: up, filled, 62% on W, 27% on Se, 8% on H", "1.91: down, empty, 60% on W, 31% on Se, 7% on H"], "r²SCAN+rVV10 with spin–orbit coupling": ["0.37: filled", "1.23: empty"]}, "nearest_atoms": ["C 0.03 -0.22 1.71", "H 0.62 -0.60 2.55", "H 0.33 0.88 1.72", "H -0.98 -0.05 2.09", "W 1.41 0.99 0.07", "W -0.14 -1.75 0.07", "Se 1.45 2.95 1.68", "Se 1.49 -2.80 1.68", "Se -3.46 0.11 1.62", "W -1.90 1.07 -0.14", "Se 3.11 0.07 1.69", "Se -1.82 -2.73 1.68", "Se -1.84 2.89 1.62", "Se -0.19 0.09 -1.65", "W -0.19 3.86 -0.01", "W -3.46 -1.80 0.00", "W 3.11 -1.82 0.03"], "next_states_found": [{"higher_by_eV": {"HSE06": 0.13}, "net_spin_μB": 1, "structure": "One C lies 0.47 Å inwards and 0.15 Å sideways from a site of Se, with 2 H at 1.09 and 1.15 Å and 3 W at 2.16, 2.18 and 2.42 Å. One H lies in the sheet's middle plane, bridging two atoms, with 3 W at 1.85 (×2) and 2.22 Å. One H lies 0.55 Å outwards and 0.54 Å sideways from a site of Se, with 1 C at 1.09 Å. One H lies 0.07 Å inwards and 0.94 Å sideways from a site of Se, with 1 C at 1.15 Å and 1 W at 1.95 Å."}, {"higher_by_eV": {"HSE06": 0.13}, "net_spin_μB": 1, "structure": "One C lies 0.44 Å inwards from a site of Se, with 2 H at 1.09 and 1.16 Å and 3 W at 2.16 (×2) and 2.27 Å. One H lies 0.08 Å from the sheet's middle plane, bridging two atoms, with 3 W at 1.84 (×2) and 2.24 Å. One H lies 0.57 Å outwards and 0.43 Å sideways from a site of Se, with 1 C at 1.09 Å. One H lies 1.04 Å sideways from a site of Se, with 1 C at 1.16 Å and 1 W at 1.87 Å."}]}, {"charge": -1, "method": "HSE06", "net_spin_μB": 0, "structure": "One C lies 0.21 Å outwards and 0.49 Å sideways from a site of Se, with 3 H at 1.10 (×2) and 1.13 Å and 2 W at 2.26 and 2.48 Å. From it, that site's other neighbours are 1 W at 3.11 Å. One H lies 1.03 Å outwards and 1.19 Å sideways from a site of Se, with 1 C at 1.10 Å. One H lies 0.23 Å outwards and 0.87 Å sideways from a site of Se, with 1 C at 1.13 Å and 1 W at 2.01 Å. One H lies 0.56 Å outwards and 0.81 Å sideways from a site of Se, with 1 C at 1.09 Å.", "Bader_charges_e": ["C -0.45", "H -0.01", "H -0.05", "H +0.04"], "one_electron_levels_in_the_gap_eV": {"HSE06": ["0.99: filled, 63% on W, 28% on Se, 7% on H"], "r²SCAN+rVV10 with spin–orbit coupling": ["0.69 (×2): filled"]}, "charge_correction_eV": 0.74, "nearest_atoms": ["C 0.04 -0.20 1.87", "H 0.63 -0.62 2.70", "H 0.33 0.88 1.89", "H -0.99 -0.06 2.21", "W 1.21 1.07 0.10", "W -0.17 -1.59 0.10", "Se 1.35 3.06 1.67", "Se 1.45 -2.70 1.68", "Se -3.44 0.27 1.58", "W -1.83 1.22 -0.17", "Se 3.03 0.21 1.68", "Se -1.86 -2.61 1.68", "Se -1.86 3.00 1.61", "Se -0.23 0.17 -1.73", "W -0.28 4.00 -0.05", "W -3.50 -1.67 0.00", "W 3.07 -1.71 0.05"], "next_states_found": [{"higher_by_eV": {"HSE06": 0.07}, "net_spin_μB": 0, "structure": "One C lies 0.51 Å outwards and 0.68 Å sideways from a site of Se, with 3 H at 1.09 Å and 1 W at 2.30 Å. From it, that site's other neighbours are 2 W at 3.17 Å. One H lies 0.64 Å outwards and 0.86 Å sideways from a site of Se, with 1 C at 1.09 Å. One H lies 0.64 Å outwards and 0.85 Å sideways from a site of Se, with 1 C at 1.09 Å. One H lies 1.35 Å outwards and 1.37 Å sideways from a site of Se, with 1 C at 1.10 Å."}]}], "lowest_neutral_shapes_of_the_search": [{"method": "r²SCAN+rVV10, roughly, in the small cell", "above_the_lowest_eV": 0.0, "net_spin_μB": 1, "structure": "One C lies 0.06 Å outwards and 0.37 Å sideways from a site of Se, with 3 H at 1.09 (×2) and 1.14 Å and 2 W at 2.26 and 2.48 Å. From it, that site's other neighbours are 1 W at 2.97 Å. One H lies 0.89 Å outwards and 1.06 Å sideways from a site of Se, with 1 C at 1.09 Å. One H lies 0.07 Å outwards and 0.94 Å sideways from a site of Se, with 1 C at 1.14 Å and 1 W at 1.98 Å. One H lies 0.44 Å outwards and 0.81 Å sideways from a site of Se, with 1 C at 1.09 Å."}, {"method": "r²SCAN+rVV10, roughly, in the small cell", "above_the_lowest_eV": 0.08, "net_spin_μB": 1, "structure": "One C lies 0.43 Å inwards from a site of Se, with 2 H at 1.10 and 1.16 Å and 3 W at 2.17 (×2) and 2.28 Å. One H lies 0.07 Å from the sheet's middle plane, bridging two atoms, with 3 W at 1.85 (×2) and 2.18 Å. One H lies 0.59 Å outwards and 0.44 Å sideways from a site of Se, with 1 C at 1.10 Å. One H lies 1.03 Å sideways from a site of Se, with 1 C at 1.16 Å and 1 W at 1.87 Å."}, {"method": "r²SCAN+rVV10, roughly, in the small cell", "above_the_lowest_eV": 0.08, "net_spin_μB": 1, "structure": "One C lies 0.45 Å inwards and 0.16 Å sideways from a site of Se, with 2 H at 1.10 and 1.14 Å and 3 W at 2.17 (×2) and 2.43 Å. One H lies in the sheet's middle plane, bridging two atoms, with 3 W at 1.85 (×2) and 2.20 Å. One H lies 0.57 Å outwards and 0.56 Å sideways from a site of Se, with 1 C at 1.10 Å. One H lies 0.06 Å inwards and 0.93 Å sideways from a site of Se, with 1 C at 1.14 Å and 1 W at 1.96 Å."}, {"method": "r²SCAN+rVV10, roughly, in the small cell", "above_the_lowest_eV": 0.17, "net_spin_μB": 1, "structure": "One C lies 0.16 Å inwards and 0.20 Å sideways from a site of Se, with 3 H at 1.10 and 1.14 (×2) Å and 3 W at 2.22 and 2.41 (×2) Å. One H lies 0.12 Å outwards and 0.99 Å sideways from a site of Se, with 1 C at 1.14 Å and 1 W at 1.94 Å. One H lies 0.12 Å outwards and 0.99 Å sideways from a site of Se, with 1 C at 1.14 Å and 1 W at 1.94 Å. One H lies 0.79 Å outwards and 0.76 Å sideways from a site of Se, with 1 C at 1.10 Å."}], "the_same_neutral_atoms_as_another_defect": {"lower_by_eV": {"HSE06": 0.9, "r²SCAN+rVV10": 1.03}, "method": "HSE06", "net_spin_μB": 1, "structure": "One C lies 0.60 Å inwards from a site of Se, with 1 H at 1.09 Å and 3 W at 2.12 (×2) and 2.13 Å. One H lies 3.04 Å beyond the sheet's outer plane of atoms, leaning from its nearest atom, with 1 H at 0.75 Å. One H lies 0.49 Å outwards from a site of Se, with 1 C at 1.09 Å. One H lies 3.42 Å beyond the sheet's outer plane of atoms, leaning from its nearest atom, with 1 H at 0.75 Å. No covalent bond's length joins the H₂ to the sheet."}, "run_times": ["r²SCAN+rVV10 single point in our DFT code (48 atoms): 18 s on 4 vCPUs (AMD EPYC).", "r²SCAN+rVV10 rough relaxations of the search, up to eight in turn, in our DFT code, 18 runs (51 atoms): 152 to 10,457 s each on 4 vCPUs (AMD EPYC, Intel Xeon).", "relaxations with a learned potential, and not DFT (51 atoms): 13 s on one shared H100.", "relaxations with the learned potential PET-MAD, and not DFT (51 atoms): 82 s on 16 vCPUs (Intel Xeon).", "r²SCAN+rVV10 single point in our DFT code, 5 runs (108 to 111 atoms): 47 to 215 s each on 16 vCPUs (AMD EPYC, Intel Xeon).", "r²SCAN+rVV10 relaxation in our DFT code, 18 runs (111 atoms): 136 to 1,295 s each on 16 vCPUs (AMD EPYC, Intel Xeon, Intel Xeon 6975P-C, Intel Xeon Platinum 8375C, Intel Xeon Platinum 8488C).", "HSE06 single point in our DFT code (108 atoms): 17 s on one H200.", "HSE06 relaxation in our DFT code, 7 runs (111 atoms): 210 to 2,705 s each on 16 vCPUs (AMD EPYC, AMD EPYC 9755, Intel Xeon).", "r²SCAN+rVV10 search for a lower electronic state in our DFT code, 7 runs (111 atoms): 502 to 1,267 s each on 16 vCPUs (AMD EPYC, AMD EPYC 9755, Intel Xeon).", "HSE06 search for a lower electronic state in our DFT code, in which at least one calculation stopped for want of memory (111 atoms): 1,361 s on 16 vCPUs (AMD EPYC).", "HSE06 search for a lower electronic state in our DFT code (111 atoms): 2,175 s on 60 vCPUs (Intel Xeon).", "HSE06 relaxation in our DFT code, 4 runs (111 atoms): 18 to 32 s each on one H100.", "HSE06 search for a lower electronic state in our DFT code, 5 runs (111 atoms): 58 to 121 s each on one H100.", "screened hybrid single point in our DFT code (108 atoms): 36 s on one H200.", "screened hybrid single point with a search for a lower electronic state in our DFT code, 3 runs (111 atoms): 58 to 144 s each on one H100.", "rev-vdW-DF2 single point in our DFT code (108 atoms): 42 s on 16 vCPUs (AMD EPYC).", "rev-vdW-DF2 relaxation with a search for a lower electronic state in our DFT code, 3 runs (111 atoms): 188 to 448 s each on 16 vCPUs (Intel Xeon).", "r²SCAN+rVV10 spin–orbit single point in our DFT code (108 atoms): 15 s on one H200.", "r²SCAN+rVV10 spin–orbit single point with a search for a lower electronic state in our DFT code, 3 runs (111 atoms): 27 to 57 s each on one H100."]}